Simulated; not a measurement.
{"formula": "Cr2Pt9Ag", "space_group": "P4/mmm", "property": "electric field gradients and quadrupole couplings", "method": {"name": "r²SCAN", "program": "dft", "known_error": "In our tests on 74 crystals, none a known magnet or with a U, 83 quadrupole couplings lay typically 10% from the measured ones, but small ones can be far off, and in four salts with nearly degenerate d orbitals Fe's Mössbauer splittings were mostly 1.6 to 3 times too large."}, "notes": ["Spin–orbit coupling is left out, which can move the gradients at and beside Pt. In our tests it moved some heavy elements' by next to nothing, and Bi's in Bi₂Se₃ by over half.", "The gradients are those of the magnetic state, whose order, uneven filling of the orbitals or slight distortion can give a site a gradient or an asymmetry that the structure's symmetry forbids.", "The remaining notes are on the crystal's structure and ground state.", "r²SCAN puts the magnetic metals Cr, Fe and Co too low in energy beside many of their compounds, so one that has been made can seem unstable, most of all where that element is among its competing phases.", "r²SCAN can give a metal moments that are too large, or that the real one lacks, and can choose the wrong order."], "caution": "Some of these results are doubtful; see the notes after them.", "structure": {"cell": {"a": 3.928, "c": 11.76}, "sites": [["Cr", "2g", 0, 0, 0.3337], ["Pt", "1c", 0.5, 0.5, 0], ["Pt", "2e", 0, 0.5, 0.5], ["Pt", "2h", 0.5, 0.5, 0.3362], ["Pt", "4i", 0, 0.5, 0.1734], ["Ag", "1a", 0, 0, 0]], "relaxed_in": "r²SCAN", "starting_structure": "a calculated one from the Alexandria database"}, "values": {"sites": null}, "ground_state": {"method": "r²SCAN", "program": "dft", "energy_above_hull_meV_per_atom": 17, "magnetic_order": "antiferromagnetic"}, "notes_on_the_results": {"notes": ["The gradients are for atoms at rest. Vzz is the tensor's principal value of largest size, in 10²¹ V/m², and η its asymmetry. A site's number counts its element's sites in the structure's order. None is given as a value, since a gradient at Pt didn't settle.", "The gradient at Pt1 didn't settle, since its Vzz of about +0.26 changes by 0.13 on a coarser mesh of k-points.", "At Pt2, Vzz = −6.33 at right angles to c and η = 0.07.", "At Pt3, Vzz = −6.81 along c and η = 0.", "At Pt4, Vzz = −5.08 at right angles to c and η = 0.56.", "By Löwdin's projections, Pt2's d orbitals hold 8.97 electrons, and dxy + dx²−y² − (dxz + dyz)/2 − dz² is +0.07, with z along the axis of Vzz; Pt3's d orbitals hold 8.97 electrons, and dxy + dx²−y² − (dxz + dyz)/2 − dz² is +0.06, with z along the axis of Vzz; Pt4's d orbitals hold 9.00 electrons, and dxy + dx²−y² − (dxz + dyz)/2 − dz² is +0.08, with z along the axis of Vzz. These counts move charge from anions to cations, so they compare only between sites with like neighbours, and to about 0.03 electron. A positive imbalance makes Vzz more positive, but uneven p orbitals, which aren't counted, often outweigh it.", "Vzz at other sites: Cr +0.33, Ag +1.96.", "At another element's site that isn't called unsure, a coarser mesh of k-points may change the gradient by up to a quarter, or by 0.04 × 10²¹ V/m² where it is small."]}, "run_times": {"this_property": ["r²SCAN single point with electric field gradients, 2 runs (24 atoms, spin-polarised, 800 eV cutoff): 79 s (512 k-points) and 97 s (294 k-points) on 16 vCPUs.", "r²SCAN single point (24 atoms, 294 k-points, spin-polarised): 59 s on 16 vCPUs (AMD EPYC).", "Together these used 63 vCPU-minutes."]}}